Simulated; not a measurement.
{"formula": "InAl2N3", "space_group": "Cmc2_1", "property": "Seebeck coefficient against doping and temperature", "of": {"carriers": "electrons"}, "method": {"name": "Boltzmann equation at a constant relaxation time, on r²SCAN's bands with spin–orbit coupling", "program": "The DFT code and BoltzTraP2 26.3.1"}, "notes": ["BoltzTraP2 interpolated the bands from 297 k-points that symmetry leaves distinct, and misses further points near the edges by about 1 meV.", "Each mass is that of one parabolic band with as many electrons and the same conductivity or Seebeck coefficient.", "The values without an axis are for grains of all orientations side by side.", "While one sign of carrier conducts, the coefficient depends on how the relaxation time changes with energy, and not on its length. The second set of values has scattering in proportion to the density of states, which in doped crystals missed measurements by more, nearly always falling short, and sometimes had the wrong sign.", "The highest power factor is sought among the dopings of 10¹⁷ to 10²¹ per cm³ that give the coefficient the carriers' own sign, and leave the Fermi level within 0.5 eV of the gap.", "Doping only moves the Fermi level in the static crystal's bands, which is crude at 10²¹ per cm³. Phonon drag and polarons are left out, and whether the crystal can be so doped or so heated isn't calculated.", "The remaining notes are on the crystal's structure and ground state.", "The gap in r²SCAN is typically 20 to 30% too narrow, by our tests."], "caution": "Some of these results are doubtful; see the notes after them.", "structure": {"cell": {"a": 9.76, "b": 5.612, "c": 5.199}, "sites": [["In", "4a", 0, 0.178, 0], ["Al", "8b", 0.1717, 0.3368, 0.4945], ["N", "4a", 0, 0.2014, 0.5799], ["N", "8b", 0.185, 0.3514, 0.13]], "relaxed_in": "r²SCAN", "starting_structure": "a calculated one from the Materials Project"}, "values": {"net_doping_per_cm3": [1e+18, 1e+19, 1e+20, 1e+21], "seebeck_coefficient_microvolt_per_K": {"300 K": [-328, -148, -41, null], "600 K": [-419, -228, -79, null], "900 K": [-474, -280, -114, null]}, "seebeck_coefficient_with_scattering_by_density_of_states_microvolt_per_K": {"300 K": [-278, -108, -20, null], "600 K": [-367, -179, -43, null], "900 K": [-419, -226, -67, null]}, "seebeck_coefficient_by_axis_microvolt_per_K": {"a": {"300 K": [-328, -148, -41, null], "600 K": [-419, -228, -79, null], "900 K": [-474, -280, -113, null]}, "b": {"300 K": [-328, -148, -41, null], "600 K": [-420, -228, -80, null], "900 K": [-475, -280, -114, null]}, "c": {"300 K": [-328, -148, -41, null], "600 K": [-419, -228, -79, null], "900 K": [-474, -280, -114, null]}}, "conductivity_over_relaxation_time_1e18_per_ohm_m_s": {"300 K": [0.099, 0.97, 8.4, null], "600 K": [0.094, 0.92, 8.2, null], "900 K": [0.089, 0.88, 8.0, null]}, "conductivity_over_relaxation_time_by_axis_1e18_per_ohm_m_s": {"a": {"300 K": [0.097, 0.94, 8.2, null], "600 K": [0.091, 0.9, 8.0, null], "900 K": [0.087, 0.86, 7.7, null]}, "b": {"300 K": [0.1, 0.98, 8.5, null], "600 K": [0.095, 0.94, 8.4, null], "900 K": [0.09, 0.89, 8.1, null]}, "c": {"300 K": [0.099, 0.97, 8.4, null], "600 K": [0.094, 0.93, 8.3, null], "900 K": [0.089, 0.88, 8.0, null]}}, "fermi_level_above_the_conduction_band_bottom_eV": {"300 K": [-0.03, 0.05, 0.26, null], "600 K": [-0.12, 0.01, 0.25, null], "900 K": [-0.23, -0.04, 0.23, null]}, "conductivity_mass_in_electron_masses": {"300 K": [0.29, 0.29, 0.34, null], "600 K": [0.3, 0.31, 0.34, null], "900 K": [0.32, 0.32, 0.35, null]}, "seebeck_mass_in_electron_masses": {"300 K": [0.27, 0.28, 0.29, null], "600 K": [0.28, 0.28, 0.3, null], "900 K": [0.29, 0.29, 0.3, null]}, "highest_power_factor_over_relaxation_time_1e10_W_per_m_K2_s": {"300 K": 2.1, "600 K": 5.8, "900 K": 10}, "doping_at_that_power_factor_per_cm3": {"300 K": 1e+19, "600 K": 4e+19, "900 K": 7e+19}, "seebeck_coefficient_at_that_power_factor_microvolt_per_K": {"300 K": -135, "600 K": -134, "900 K": -136}, "gap_of_these_bands_eV": 2.75}, "ground_state": {"method": "r²SCAN", "program": "dft", "energy_above_hull_meV_per_atom": 8, "magnetic_order": "none"}, "notes_on_the_results": {"notes": ["The bands have a gap of 2.75 eV, against a gap of 2.75 eV without spin–orbit coupling.", "Within 0.3 eV of their bottom, the conduction bands have minima at Γ (one valley).", "A null Seebeck coefficient at one doping is where the Fermi level would lie over 0.5 eV beyond the gap, which wasn't calculated."], "on_the_method": {"known_error": "In our only tests with gaps over 1 eV in r²SCAN, on three oxides and TiCoSb, whose gaps reach 2.2 eV, it fell short of all 14 measured coefficients, typically by a third."}}, "run_times": {"this_property": ["r²SCAN+SOC single point with band energies, 3 runs (12 atoms, 72 k-points): from 13 s (bands at 58 k-points) to 19 s (bands at 154 k-points) on 16 vCPUs (AMD EPYC), summing to 50 s.", "BoltzTraP2, band interpolation and Boltzmann transport (12 atoms, 18 bands, 297 irreducible k-points): 9 s on 4 vCPUs (AMD EPYC).", "BoltzTraP2, band interpolation and search for valleys (12 atoms, 18 bands, 297 irreducible k-points): 4 s on 4 vCPUs (AMD EPYC).", "Together these used 14 vCPU-minutes."]}}